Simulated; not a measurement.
{"formula": "C24H22N4O6", "space_group": "P-1", "property": "band gap", "method": {"name": "HSE06, without phonons or spin–orbit coupling, but for the values that name the coupling", "program": "dft", "known_error": ""}, "notes": ["Coordinates of k are in the reciprocal axes of the conventional cell."], "values": {"band_gap_eV": 2.66, "gap_type": "indirect", "valence_top_at": "Γ", "conduction_bottom_at": "zone-boundary point k = (0.5, 0.5, 0.5)", "least_direct_gap_eV": 2.73, "least_direct_gap_at": "zone-boundary point k = (0.5, 0.5, 0)", "band_gap_with_spin_orbit_eV": 2.66}, "structure": {"cell": {"a": 5.559, "b": 9.122, "c": 10.744, "alpha": 67.89, "beta": 84.58, "gamma": 86.18}, "sites": [["C", "2i", 0.0079, 0.0358, 0.05], ["C", "2i", 0.1577, 0.9107, 0.7544], ["C", "2i", 0.1719, 0.9824, 0.8451], ["C", "2i", 0.2049, 0.1253, 0.0468], ["C", "2i", 0.2134, 0.1972, 0.138], ["C", "2i", 0.256, 0.342, 0.5576], ["C", "2i", 0.2714, 0.4019, 0.657], ["C", "2i", 0.3378, 0.7274, 0.2959], ["C", "2i", 0.3508, 0.7881, 0.3952], ["C", "2i", 0.4453, 0.2468, 0.5301], ["C", "2i", 0.475, 0.3688, 0.7318], ["C", "2i", 0.4959, 0.4261, 0.8422], ["H", "2i", 0.0966, 0.3668, 0.5012], ["H", "2i", 0.1199, 0.4728, 0.6776], ["H", "2i", 0.1805, 0.7525, 0.2381], ["H", "2i", 0.2063, 0.5831, 0.7873], ["H", "2i", 0.204, 0.8599, 0.4191], ["H", "2i", 0.2914, 0.9177, 0.6724], ["H", "2i", 0.3277, 0.0536, 0.8309], ["H", "2i", 0.2815, 0.2202, 0.3893], ["H", "2i", 0.3559, 0.1436, 0.972], ["H", "2i", 0.358, 0.271, 0.1376], ["H", "2i", 0.3283, 0.5661, 0.9379], ["O", "2i", 0.0342, 0.256, 0.3176], ["O", "2i", 0.3424, 0.6292, 0.0779], ["O", "2i", 0.4364, 0.1866, 0.4347], ["N", "2i", 0.0316, 0.1809, 0.2349], ["N", "2i", 0.3311, 0.5344, 0.8555]], "relaxed_in": "r²SCAN+rVV10", "starting_structure": "a measured one from the Crystallography Open Database"}, "ground_state": {"method": "r²SCAN+rVV10", "program": "dft", "energy_above_hull_meV_per_atom": 239, "band_gap_eV": 2.01, "magnetic_order": "none"}, "notes_on_the_results": {"notes": ["Spin–orbit coupling doesn't change the gap in r²SCAN on this structure, and so is taken not to change HSE06's.", "The remaining notes are on the crystal's structure and ground state.", "Its volume ends 7% smaller than in the measured structure from which it began. The calculation leaves out thermal and zero-point expansion."]}, "run_times": {"this_property": ["HSE06 single point with band energies (56 atoms, 24 k-points, bands at 4 k-points): 28 s on 32 vCPUs (AMD EPYC).", "r²SCAN single point, 2 runs (56 atoms): 5 s (24 k-points) and 18 s (84 k-points) on 16 vCPUs (AMD EPYC).", "r²SCAN single point with band energies, 3 runs (56 atoms, 24 k-points): from 12 s (bands at 52 k-points) to 19 s (bands at 81 k-points) on 16 vCPUs, summing to 45 s.", "r²SCAN+SOC single point with band energies (56 atoms, 24 k-points, with a search for the band edges over many further k-points): 23 s on 16 vCPUs (AMD EPYC).", "Together these used 39 vCPU-minutes.", "Of these, the runs added for a study of the band edges with spin–orbit coupling (methods run: r²SCAN, r²SCAN+SOC) used 24 vCPU-minutes.", "A calculation may also rest on runs that weren't added for it."]}}